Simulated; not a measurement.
{"formula": "Mg8Mn", "space_group": "I4/mmm", "property": "electric field gradients and quadrupole couplings", "method": {"name": "r²SCAN", "program": "dft", "known_error": "In our tests on 74 crystals, none a known magnet or with a U, 83 quadrupole couplings lay typically 10% from the measured ones, but small ones can be far off, and in four salts with nearly degenerate d orbitals Fe's Mössbauer splittings were mostly 1.6 to 3 times too large."}, "notes": ["The gradients are for atoms at rest. Vzz is the tensor's principal value of largest size. A coupling is the size of eQVzz/h, for the isotope's tabulated quadrupole moment Q (Stone, IAEA, INDC(NDS)-0833, 2021). A site's number counts its element's sites in the structure's order.", "The gradients are those of the magnetic state, whose order, uneven filling of the orbitals or slight distortion can give a site a gradient or an asymmetry that the structure's symmetry forbids. Where it makes a site's atoms differ, the largest is given. An NQR line leaves out the hyperfine field of that order, which would split it.", "The remaining notes are on the crystal's structure and ground state.", "r²SCAN can give a metal moments that are too large, or that the real one lacks, and can choose the wrong order."], "caution": "Some of these results are doubtful; see the notes after them.", "structure": {"cell": {"a": 9.333, "c": 4.473}, "sites": [["Mg", "8h", 0.3378, 0.3378, 0], ["Mg", "8i", 0.3284, 0, 0], ["Mn", "2a", 0, 0, 0]], "relaxed_in": "r²SCAN", "starting_structure": "a calculated one from the Alexandria database"}, "values": {"sites": {"Mg1": {"Vzz_1e21_V_per_m2": 0.22, "asymmetry": 0.82, "isotope": "25Mg", "quadrupole_coupling_size_MHz": 1.05, "highest_NQR_line_MHz": 0.286}, "Mg2": {"Vzz_1e21_V_per_m2": -0.23, "asymmetry": 0.71, "isotope": "25Mg", "quadrupole_coupling_size_MHz": 1.13, "highest_NQR_line_MHz": 0.314}, "Mn": {"Vzz_1e21_V_per_m2": -0.02}}}, "ground_state": {"method": "r²SCAN", "program": "dft", "energy_above_hull_meV_per_atom": 53, "magnetic_order": "ferromagnetic"}, "notes_on_the_results": {"notes": ["By Löwdin's projections, Mn's d orbitals hold 5.60 electrons, and dxy + dx²−y² − (dxz + dyz)/2 − dz² is +0.01, with z along the axis of Vzz. These counts move charge from anions to cations, so they compare only between sites with like neighbours, and to about 0.03 electron. A positive imbalance makes Vzz more positive, but uneven p orbitals, which aren't counted, often outweigh it.", "At Mg1 and Mg2, a coarser mesh of k-points may change the gradient by up to a quarter, or by 0.04 × 10²¹ V/m² where it is small.", "At Mn the asymmetry comes out as 0.00, with Vzz along c, and 55Mn's coupling and highest NQR line as 0.189 and 0.057 MHz. Only Vzz is given as a value, and it shows only that the gradient is near zero, since in a metal so small a one may be mostly the k-mesh's noise.", "Where the asymmetry is near 1, Vzz's sign and axis say little."]}, "run_times": {"this_property": ["r²SCAN single point with electric field gradients, 2 runs (9 atoms, spin-polarised): 30 s (1,029 k-points) and 37 s (2,187 k-points) on 16 vCPUs (AMD EPYC).", "r²SCAN single point (9 atoms, 640 k-points, spin-polarised): 25 s on 16 vCPUs (AMD EPYC).", "Together these used 25 vCPU-minutes."]}}